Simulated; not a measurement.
{"formula": "Mn3SiO4F2", "space_group": "Pnma", "property": "surface energy and band edges", "of": {"face": "(0 1 0)", "termination": "Mn, with F at 0.12 Å beneath it as cut"}, "method": {"name": "r²SCAN+U (U = 1.7 eV on Mn) on a slab, with HSE06 for the band edges that are marked so", "program": "dft", "known_error": "Magnets with a gap are untested, and on ten faces of other crystals ionisation energies were on average 0.8 eV too low in r²SCAN and 0.4 eV off in HSE06, and up to 1.7 and 1.1 too low. No slab in those tests had a U."}, "notes": ["The slab was started in the crystal's magnetic order, and no other was tried at the face.", "The band edges are the crystal's own, and leave out the face's states in the gap.", "The moments are sizes, for each element's outermost atoms, however deep those lie. Each is within a sphere whose radius is about 0.4 of its atom's shortest bond, so a change in that bond at the face changes the value by that alone.", "The cut breaks 7.6 Mn–F (2.17 Å) and 7.6 Mn–O (2.08 Å) bonds per nm², for the two new faces together.", "With a U, the d or f electrons at a face may have several states, and no other was sought.", "The slab is bare and stoichiometric. A learned potential (PET-OMat) chose its cut and starting positions, from which r²SCAN+U relaxed it, with its middle held. A reconstruction may have been missed.", "The remaining notes are on the crystal's structure and ground state.", "In our tests on oxides of divalent Mn or Ni, the gap in r²SCAN with a U was mostly too narrow, by up to 1.8 eV.", "r²SCAN+U can choose the wrong magnetic order, or give one to a crystal that really has none."], "structure": {"cell": {"a": 10.789, "b": 9.195, "c": 4.87}, "sites": [["Mn", "4c", 0.088, 0.25, 0.0062], ["Mn", "8d", 0.1375, 0.5695, 0.486], ["Si", "4c", 0.2787, 0.25, 0.4218], ["O", "4c", 0.2767, 0.25, 0.754], ["O", "4c", 0.4178, 0.25, 0.2849], ["O", "8d", 0.2091, 0.1096, 0.2794], ["F", "8d", 0.0323, 0.0831, 0.7326]], "relaxed_in": "r²SCAN+U (U = 1.7 eV on Mn)", "starting_structure": "a calculated one from the Materials Project", "slab": {"atoms": 120, "thickness_A": 27.6, "surface_cell": {"a": 4.87, "b": 10.79, "gamma": 90.0}}}, "values": {"surface_energy_J_per_m2": 0.91, "ionisation_energy_eV": 5.19, "electron_affinity_eV": 2.16, "ionisation_energy_hse06_eV": 5.81, "electron_affinity_hse06_eV": 1.75, "gap_at_face_eV": 2.92, "empty_surface_states_below_conduction_bottom_eV": 0.11, "tensile_surface_stress_averaged_over_directions_N_per_m": 0.5, "outer_atoms_move_out_from_slab_middle_A": {"Mn": -0.2}, "moment_within_spheres_of_topmost_atoms_μB": {"Mn": 3.95}, "their_moment_within_spheres_in_the_crystal_μB": {"Mn": 4.19}}, "ground_state": {"method": "r²SCAN+U", "program": "dft", "energy_above_hull_meV_per_atom": 0, "magnetic_order": "antiferromagnetic"}, "run_times": {"this_property": ["The learned potential PET-OMat, first guess at the structure, which DFT may not use (40 atoms): 18 s on 4 vCPUs (Intel Xeon).", "The learned potential PET-OMat, screening and relaxations of candidate slabs, 5 runs: from 6 s (at most 96 atoms) to 12 min (at most 200 atoms, 9 faces) on 16 vCPUs, summing to 18 min.", "r²SCAN+U relaxation in a fixed cell, 6 runs (spin-polarised, cell with vacuum): from 45 s (40 atoms, 8 k-points, 5 steps) to 6.1 min (200 atoms, 4 k-points, 6 steps) on 16 vCPUs (Intel Xeon), summing to 16 min.", "r²SCAN+U single point, 12 runs (spin-polarised): from 19 s (40 atoms, 30 k-points) to 2.9 min (200 atoms, 5 k-points, cell with vacuum) on 16 vCPUs, summing to 13 min.", "r²SCAN+U single point with band energies, 5 runs (spin-polarised): from 13 s (40 atoms, 20 k-points, bands at 1 k-point) to 12 min (200 atoms, 5 k-points, bands at 14 k-points, cell with vacuum) on 16 vCPUs (Intel Xeon), summing to 19 min.", "HSE06 single point, 4 runs (spin-polarised): from 67 s (40 atoms, 12 k-points) to 9.2 min (120 atoms, 3 k-points, cell with vacuum) on 16 vCPUs (Intel Xeon), summing to 18 min.", "Together these used 23 vCPU-hours.", "These runs were for 3 cuts of its faces together."]}}